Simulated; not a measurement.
{"formula": "Ba2Co2ClF7", "space_group": "P2_1/m", "property": "Bader charges", "method": {"name": "r²SCAN+U (U = 2.3 eV on Co), with Bader's analysis of the density", "program": "our DFT code", "known_error": "In our tests on over 100 crystals, our DFT code's and VASP's mean charges of an element differed by 0.01 e in the median, and by about 0.3 e at most, in perchlorates, where our DFT code's match a calculation with all the electrons."}, "notes": ["A Bader charge is not an oxidation state: in a salt it's usually smaller, and in an alloy it also counts how the atoms share the space.", "Our own script averages the atoms' charges, and gives any maximum of the density on a bond between two like atoms of a non-metal or metalloid to those atoms.", "The remaining notes are on the crystal's structure and ground state.", "In our tests on five chlorides and bromides, the gap in r²SCAN with a U was up to 1.5 eV too narrow. We have tested no fluoride, whose gap may be several eV too narrow.", "r²SCAN+U can choose the wrong magnetic order, or give one to a crystal that really has none."], "structure": {"cell": {"a": 7.666, "b": 5.815, "c": 8.943, "beta": 106.96}, "sites": [["Ba", "2e", 0.1662, 0.25, 0.4109], ["Ba", "2e", 0.204, 0.25, 0.9275], ["Co", "2e", 0.6725, 0.25, 0.2664], ["Co", "2e", 0.6859, 0.25, 0.8266], ["Cl", "2e", 0.6212, 0.25, 0.5318], ["F", "2e", 0.7537, 0.25, 0.0672], ["F", "4f", 0.126, 0.5055, 0.159], ["F", "4f", 0.1396, 0.4997, 0.6545], ["F", "4f", 0.4927, 0.0023, 0.1669]], "relaxed_in": "r²SCAN+U (U = 2.3 eV on Co)", "starting_structure": "a measured one from the Crystallography Open Database"}, "values": {"mean_charges_e": {"Ba": 1.74, "Co": 1.5, "Cl": -0.75, "F": -0.82}, "mean_basin_volumes_Å3": {"Ba": 23.7, "Co": 9.3, "Cl": 27.5, "F": 13.9}}, "ground_state": {"method": "r²SCAN+U", "program": "our DFT code", "energy_above_hull_meV_per_atom": 0, "magnetic_order": "ferrimagnetic"}, "notes_on_the_results": {"notes": ["The remaining notes are on the crystal's structure and ground state.", "Its opposed Co moments are equal, as in an antiferromagnet, and it counts as ferrimagnetic only because no symmetry relates their sites."]}, "run_times": {"this_property": ["Our DFT code, r²SCAN+U single point with Bader charges (24 atoms, 120 k-points, spin-polarised): 93 s on 16 vCPUs (AMD EPYC)."]}}